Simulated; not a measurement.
{"formula": "CsBa2Zn2F9", "space_group": "R3m", "property": "refractive index and optical absorption", "method": {"name": "r²SCAN by independent particles, moved to HSE06's gap, without excitons, local fields, phonons or spin–orbit coupling", "program": "dft", "known_error": "In our tests on 54 crystals with direct gaps over 1.2 eV, it missed the refractive index measured below the gap by 3% on average, while Abbe numbers were about a quarter too high, and absorption near the edge was often only half the measured."}, "notes": ["The onsets rest on HSE06's gap, which is too narrow in such halides, and leave out excitons, which lower a real edge and so take back part of that error. In our tests on five, that gap lay from 1.5 eV under the measured edge of absorption to 0.3 above it.", "The remaining notes are on the crystal's structure and ground state.", "The gap of a halide in r²SCAN is typically 25 to 35% too narrow, by our tests."], "structure": {"cell": {"a": 5.901, "c": 21.1}, "sites": [["Cs", "3a", 0, 0, 0], ["Ba", "3a", 0, 0, 0.2162], ["Ba", "3a", 0, 0, 0.4242], ["Zn", "3a", 0, 0, 0.6111], ["Zn", "3a", 0, 0, 0.8245], ["F", "9b", 0.1592, 0.8408, 0.5455], ["F", "9b", 0.1615, 0.8385, 0.32], ["F", "9b", 0.1689, 0.8311, 0.7804]], "relaxed_in": "r²SCAN", "starting_structure": "a calculated one from the Materials Project"}, "values": {"refractive_index_at_long_wavelengths": 1.56, "electronic_permittivity": 2.44, "refractive_index_at_589_nm": 1.57, "birefringence_at_long_wavelengths": 0.002, "birefringence_at_589_nm": 0.002, "abbe_number": 91, "onset_of_direct_absorption_at_1_per_μm_eV": 8.26, "onset_above_band_gap_eV": 0.83, "onset_of_direct_absorption_at_10_per_μm_eV": 9.03, "direct_absorption_at_589_nm_per_μm": 0, "efficiency_of_an_ideal_solar_cell_0.5_μm_thick_by_direct_absorption_percent": 0.0}, "ground_state": {"method": "r²SCAN", "program": "dft", "energy_above_hull_meV_per_atom": 15, "magnetic_order": "none"}, "notes_on_the_results": {"notes": ["Every transition is moved up by 1.62 eV, which makes the least direct gap 7.43 eV, as in HSE06. That is also its band gap.", "The transition across r²SCAN's least direct gap, at Γ, is forbidden or nearly so: its Kane energy 2|p|²/m is under 0.01 eV. The first transition at that point whose mean Kane energy is 1 eV or more lies 0.96 eV higher.", "Direct absorption that is under 1 per μm, but can still matter in a thick piece, begins at the least direct gap of 7.43 eV.", "Some polarisation reaches 1 per μm at 8.16 eV, and at 8.36 eV all of them do, a spread of 0.19 eV. By axis, it is first reached at 8.16 eV across c and 8.36 eV along c.", "Up to 14 eV, the mean ε₂, smoothed by 0.1 eV, has peaks of 2.3 at 11.7 eV and 2.3 at 13.4 eV."]}, "run_times": {"this_property": ["HSE06 single point with band energies (14 atoms, 25 k-points, bands at 3 k-points): 8 s on 16 vCPUs (AMD EPYC).", "r²SCAN single point with independent-particle optics (14 atoms, 108 k-points, 116 bands, k·p interpolation between the k-points): 63 s on 4 vCPUs (Intel Xeon).", "r²SCAN single point with independent-particle optics (14 atoms, 108 k-points, 1 k-point for the optics, 41 empty bands): 26 s on 4 vCPUs (Intel Xeon).", "Together these used 8.1 vCPU-minutes."]}}